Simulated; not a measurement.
{"formula": "Sc8Ge3Te4S", "space_group": "R-3m", "property": "optical response and colour of a metal", "method": {"name": "r²SCAN", "program": "dft", "known_error": "In our tests on 21 metals, its reflectance near 633 nm missed the measured one by 4 percentage points in the median, but by 19 to 28 in copper, TiN and AuAl₂, and in an earlier test by 38 in VN."}, "notes": ["The spectrum is that of independent particles, without local fields or spin–orbit coupling. The free electrons' damping isn't calculated, but taken as 0.1 eV. The transitions between bands are smeared by 0.1 eV, and their lifetimes, which would smooth peaks and dips, are left out.", "A reflectance is a flat surface's at normal incidence, and the colour is that of its mirror reflection in daylight. They and ε are means over polarisations. The film is free-standing and has that mean ε, and the sunlight is AM1.5G. The sphere is far smaller than the wavelength, and a value for a range is a mean over photon energy.", "The lowest plasmon is taken as the first energy at which ε₁ rises through zero with an ε₂ under 2, or under 5 if that zero is sharp. The strongest peak of energy loss can lie far higher. Over 8 eV ε₁ often grazes zero, so the plasmon can be many eV wide, and another zero could have counted. Its energy hasn't been tested against measurement."], "structure": {"cell": {"a": 7.964, "c": 19.987}, "sites": [["Sc", "6c", 0, 0, 0.2394], ["Sc", "18h", 0.1653, 0.8347, 0.0954], ["Ge", "9d", 0.5, 0, 0.5], ["Te", "3a", 0, 0, 0], ["Te", "9e", 0.5, 0, 0], ["S", "3b", 0, 0, 0.5]], "relaxed_in": "r²SCAN", "starting_structure": "a calculated one from the Alexandria database"}, "values": {"unscreened_plasma_energy_of_free_electrons_eV": 3.07, "least_unscreened_plasma_energy_over_polarisations_eV": 2.56, "polarisation_of_plasmon_and_onset": "across c", "lowest_plasmon_eV": 16.71, "interband_onset_eV": null, "reflectance_percent": {"450 nm": 38, "550 nm": 36, "633 nm": 43, "650 nm": 44}, "permittivity_at_633_nm": {"ε1": 4.8, "ε2": 14}, "interband_ε2": {"0.5 eV": 3.2, "0.75 eV": 3.4, "1 eV": 7.5, "1.25 eV": 11, "1.5 eV": 13, "2 eV": 13, "3 eV": 10, "5 eV": 7.6}, "colour_CIELAB": {"L*": 68, "a*": 5, "b*": 1, "C*": 5}, "sunlight_absorbed_by_an_opaque_piece_percent": 59, "daylight_through_a_10_nm_film_percent": 38, "width_of_hyperbolic_range_eV": 0.0, "absorption_of_a_small_sphere_in_water_um2_per_um3": {"400 to 700 nm": 15, "700 to 1350 nm": 5.2}, "mean_interband_ε2_from_800_to_2500_nm": 7.6}, "ground_state": {"method": "r²SCAN", "program": "dft", "energy_above_hull_meV_per_atom": 10, "magnetic_order": "none"}, "notes_on_the_results": {"notes": ["The free electrons' plasma energy is 3.07 eV (3.3 across c and 2.6 along c). The plasmon is given for light polarised across c, where the crystal conducts best. That polarisation's ε₁ first rises through zero at 0.78 eV, but with an ε₂ of 6.8 that is too damped to count as a plasmon. The lowest zero that is sharp, or has little loss, is the plasmon at 16.71 eV. By axis, the lowest plasmons are: none under 8 eV (a zero at 0.78 eV is too damped) across c and 0.61 eV along c.", "Up to 8 eV, the mean ε₂ of the transitions between bands has local peaks of 15 at 1.8 eV and 11 at 4.2 eV. For light polarised across c, the ε₂ of the transitions between bands is already over 1 at 0.3 eV, the lowest energy that is looked at, so no onset is given. A clear window, in which it stays under 1 just above the plasmon, is looked for only where the plasmon lies under 5 eV.", "Between 0.5 and 5 eV, a small sphere of it in water absorbs with its most prominent peak at 0.73 eV, where its cross-section for each volume is 8.3 μm² per μm³ and ε is −3.3 + 6.9i for the polarisation that absorbs most. By 5 eV that cross-section has risen further, to 58. The sphere's plasmon needs ε₁ near −3.5 and a small ε₂.", "From 5.46 eV to 5.95 eV, ε₁ is negative for one polarisation and positive for another, and that is the widest of several such stretches. But to count as hyperbolic it has to be larger in size than ε₂ in both, and no such range is 0.05 eV wide. Within that stretch it comes nearest at 5.80 eV, where ε is −0.48 + 6.6i across c and 0.59 + 7.7i along c."]}, "run_times": {"this_property": ["r²SCAN single point with independent-particle optics (16 atoms, 6×6×6 k-mesh, 245 bands, k·p interpolation between the k-points): 3.9 min on 4 vCPUs (AMD EPYC)."]}}